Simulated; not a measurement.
{"series": "Guests making the same hops into vacancies of amorphous Ti₃₈B₂₅N₃₇, in which only the guest changes", "guest": "B", "host": "amorphous Ti₃₈B₂₅N₃₇", "what": "One B atom on a site of Ti, hopping into a vacancy of that site's element beside it. A real glass needn't diffuse by vacancies, which can close up, above all when it's warm.", "method": "Plane-wave PAW DFT in our DFT code, in neutral cells at the host's own lattice, with a Gaussian smearing of 0.1 eV and no vibrational terms. r²SCAN relaxed the atoms to about 0.025 eV/Å, and ran climbing-image elastic bands to 0.06, at the one k-point (¼, ¼, ¼) and without the program's default test that a top has only one unstable direction. Its energies are single points with a search for lower electronic states, on a shifted 2×2×2 mesh, with a smooth cutoff centred on 510 eV, and are extrapolated to no smearing. PBEsol and RPBE have the same structures, scaled to the host's volume in that functional, with no relaxation or search of their own, so a very low barrier can come out negative. They start from r²SCAN's state, or for a foreign guest from V to Ni afresh, with a moment on it.", "search": "The learned potential PET-MAD-S 1.6 tried 24 random vacancies, each with up to three of its nearest like atoms. 24 stayed open at both ends of a hop with a barrier, and each took its easiest such hop. r²SCAN ran 12 of them for the host's own atom, and these are among those that it confirmed. So they aren't a fair sample of all its sites, and probably favour that atom over a guest. A guest starts from that atom's band. The potential also relaxed three bowed paths for it, and r²SCAN ran the lowest that went another way, if that was about as low. Other neighbours' hops, and the vacancy's way back round the guest, weren't tried.", "definitions": "The substitution energy is that of exchanging a host atom for the guest, with both elements as reservoirs. It and the binding count from any lower state to which the host relaxed once its atom was put back (host_settled_by_eV). A vacancy's formation energy is against its own element too. The binding is positive where the guest makes the vacancy cheaper to form. The barrier is the path's top over its start. The activation over the host's own atom is the guest's barrier, less that atom's on the same hop and less the binding. An element's reference is its crystal, relaxed in each functional: α-rhombohedral B; hexagonal close-packed Ti. A rate is (kT/h) exp(−barrier/kT), with that prefactor assumed, for a guest that is already at the start. It ignores the hop back, and so is no rate of diffusion. Neighbours lie within 0.45 Å of the sum of the two covalent radii. Charges and volumes are Bader's, and are null where the program warned of unstable basins at or beside the guest, and for Be, whose charges proved erratic. Moments are Hirshfeld's, and in a host that is otherwise no magnet a small one on the cell alone may be an artefact. atoms_near lists those within 3.6 Å of the guest, by their x, y and z from it in Å. band is at the one k-point, and gives each image's distance of the guest from its start in Å, and its energy in eV. Of the other bands, an unfinished one was usually stopped as too high, so its top is no saddle, and one to no well ends under 0.05 eV below its top. band's_warnings are the program's own codes. estimated_change_at_a_relaxed_volume_eV comes from the pressures and the bulk modulus, and isn't included in any value.", "lab_check": "This sort of host hasn't been checked. In metallic glasses, changes between guests in the main method's mean activation over the host's own atom missed those in measured activation energies of diffusion by 105% of their size.", "known_errors": "Sites differ, and one guest's barriers in one host scatter by a median 60% of their mean. A missed path leaves a barrier too high. Twice as many bowed paths from another seed moved 48 barriers by a mean of 0.000 eV (0.0% of their mean size). Going from the one k-point to the mesh moved 1309 barriers of voids and vacancies by a mean of 0.05 eV (5% of their mean size), and a 3×3×3 mesh then moved 16 voids' barriers by a mean of 0.02 eV (1% of their mean size). VASP's r²SCAN, on the same structures, differed from 23 barriers by a mean of 0.005 eV (0.5% of their mean size). The test of a top's order left 13 voids' barriers unchanged, 12 of them in metallic glasses. Three more, in trial cells of nitrides, gave no comparison, as the repeat found a lower start. No larger cell was tried.", "the_host": {"cells": "3 periodic cells with no surface, chosen from four or five for a low energy and no strong Bragg peak, though so small a cell can be partly ordered or demixed. Learned potentials quenched them from the melt (NEP89, under 1 GPa, at about 7 and 8 K/ps; PET-MAD-S 1.6 at about 300 K/ps), with springs to keep hot anions from pairing. The learned PET-MAD-S 1.6 annealed each briefly and kept whichever of 400 or more local disturbances, swaps of unlike atoms among them, lowered it, and r²SCAN relaxed it to about zero stress. Such a glass can still settle further, and a deposited film can be more porous, less pure or crystalline.", "atoms_in_a_cell": {"B": 30, "N": 45, "Ti": 45}, "in_r²SCAN_without_spin": {"density_g_cm3": 4.27, "one_cell's_rough_bulk_modulus_GPa": 180, "states_at_the_Fermi_level_per_eV_and_atom": 0.31, "mean_Bader_charges_e": {"B": 0.27, "N": -1.88, "Ti": 1.7}}}, "over_the_hops": {"on_Ti_sites": {"substitution_energy_eV": {"count": 4, "mean": {"r²SCAN": 3.23, "PBEsol": 3.23, "RPBE": 2.89}, "r²SCAN's_range": [2.76, 3.78], "r²SCAN's_standard_error": 0.21, "methods'_agreement_beyond_0.05_eV": {"on_each_member's_sign": {"agree": 4, "disagree": 0}, "on_each_pair's_order": {"agree": 5, "disagree": 1}}}, "activation_over_the_host's_own_atom_eV": {"count": 3, "mean": {"r²SCAN": -0.48, "PBEsol": -0.68, "RPBE": -0.52}, "r²SCAN's_range": [-1.41, 0.02], "r²SCAN's_standard_error": 0.46, "methods'_agreement_beyond_0.05_eV": {"on_each_member's_sign": {"agree": 1, "disagree": 0, "too_close_to_tell": 2}, "on_each_pair's_order": {"agree": 2, "disagree": 1}}}}}, "hops": [{"hop": 1, "cell": 1, "between_sites_of": "Ti", "no_binding": "The guest's places with and without the vacancy are 2.0 Å apart, so the difference between two sites would count as binding.", "doubts": ["At the start, the guest lies over 1 Å from its place in the hop of the host's own atom."], "substitution_energy_eV": {"r²SCAN": 3.22, "PBEsol": 3.13, "RPBE": 2.98}, "barrier_of_the_host's_own_atom_eV": {"r²SCAN": 1.59, "PBEsol": 1.57, "RPBE": 1.51}, "vacancy's_formation_energy_with_no_guest_eV": {"PBEsol": 3.95, "RPBE": 3.15}, "in_r²SCAN": {"with_no_vacancy": {"distance_from_the_site_Å": 1.0, "neighbours": {"B": {"count": 1, "shortest_Å": 1.92, "mean_Å": 1.92}, "N": {"count": 2, "shortest_Å": 1.47, "mean_Å": 1.47}, "Ti": {"count": 2, "shortest_Å": 2.38, "mean_Å": 2.41}}, "charge_e": 1.43, "volume_Å³": 5.5, "moment_μB": 0.0, "cell's_moment_μB": 1.1}, "at_the_start": {"neighbours": {"B": {"count": 1, "shortest_Å": 1.84, "mean_Å": 1.84}, "N": {"count": 2, "shortest_Å": 1.51, "mean_Å": 1.53}, "Ti": {"count": 4, "shortest_Å": 2.29, "mean_Å": 2.51}}, "charge_e": 1.22, "volume_Å³": 6.2, "moment_μB": 0.0, "atoms_near": "N -0.12 1.25 -0.84; N -0.41 0.49 1.41; B 0.64 -1.25 -1.19; Ti -1.30 -0.08 -1.88; Ti 0.92 2.07 0.68; Ti -1.86 1.84 0.33; Ti -1.78 -0.90 1.89; N -0.44 -2.24 1.72; N 2.64 1.04 1.08; B 0.67 -0.36 -2.95; Ti -0.03 -3.22 0.15; B 1.26 -2.72 -1.68; B 3.11 -0.29 1.51; Ti 2.84 -1.98 -0.29; N -0.71 3.36 0.59; N -2.22 -1.89 -2.11"}, "at_the_top": {"neighbours": {"B": {"count": 2, "shortest_Å": 1.61, "mean_Å": 1.81}, "N": {"count": 1, "shortest_Å": 1.38, "mean_Å": 1.38}, "Ti": {"count": 2, "shortest_Å": 2.26, "mean_Å": 2.5}}, "charge_e": 0.82, "volume_Å³": 7.5, "moment_μB": 0.0, "atoms_near": "N -0.83 1.05 0.33; B -0.03 -1.59 -0.26; B -0.24 -0.68 -1.87; N 0.72 0.41 -1.94; Ti -2.14 -0.46 -0.58; Ti -0.01 1.71 2.13; Ti -0.97 1.77 -2.08; N 1.71 0.70 2.40; Ti 1.87 -1.49 -1.95; N 2.85 -1.35 -0.33; B 0.47 -3.11 -0.54; Ti 2.00 -2.33 0.94; N -1.53 0.46 2.86; N 2.83 1.67 -0.57; N -2.68 0.89 -1.84; Ti -2.71 1.48 1.60; B 2.22 -0.64 2.75; Ti -1.28 -2.76 -1.91"}, "moving_most_across_the_top": "the guest", "at_the_end": {"neighbours": {"B": {"count": 2, "shortest_Å": 1.73, "mean_Å": 1.8}, "N": {"count": 2, "shortest_Å": 1.44, "mean_Å": 1.48}, "Ti": {"count": 3, "shortest_Å": 2.31, "mean_Å": 2.6}}, "charge_e": 1.53, "volume_Å³": 4.6, "moment_μB": 0.0}, "jump_Å": 1.92, "neighbours_left_behind": 3, "other_atoms_that_moved_over_1_Å": [], "band": [[0.0, 0.0], [0.1, 0.06], [0.4, 0.3], [0.6, 0.29], [0.8, 0.12], [1.0, 0.05], [1.1, 0.07], [1.4, 0.24], [1.6, 0.4], [1.8, 0.13], [1.9, -0.09]], "other_bands'_tops_eV": ["0.41"], "moved_with_spin": false, "rise_in_the_cell's_pressure_from_start_to_top_GPa": 0.85, "estimated_change_at_a_relaxed_volume_eV": {"barrier": 0.01}}}, {"hop": 2, "cell": 2, "between_sites_of": "Ti", "doubts": ["Some of these results are doubtful; see the notes after them."], "substitution_energy_eV": {"r²SCAN": 3.19, "PBEsol": 3.19, "RPBE": 2.8}, "activation_over_the_host's_own_atom_eV": {"r²SCAN": 0.02, "PBEsol": -0.29, "RPBE": -0.11}, "barrier_of_the_host's_own_atom_eV": {"r²SCAN": 1.58, "PBEsol": 1.79, "RPBE": 1.52}, "vacancy's_formation_energy_with_no_guest_eV": {"r²SCAN": 2.52, "PBEsol": 2.88, "RPBE": 2.03}, "in_r²SCAN": {"with_no_vacancy": {"distance_from_the_site_Å": 0.6, "neighbours": {"N": {"count": 3, "shortest_Å": 1.48, "mean_Å": 1.5}, "Ti": {"count": 2, "shortest_Å": 2.71, "mean_Å": 2.77}}, "charge_e": 2.22, "volume_Å³": 2.1, "moment_μB": 0.0}, "at_the_start": {"neighbours": {"N": {"count": 3, "shortest_Å": 1.48, "mean_Å": 1.49}, "Ti": {"count": 2, "shortest_Å": 2.65, "mean_Å": 2.72}}, "charge_e": 2.24, "volume_Å³": 2.1, "moment_μB": 0.0, "atoms_near": "N -0.39 -1.41 -0.26; N -0.76 0.90 -0.92; N 1.10 0.44 0.90; B 0.44 1.08 -1.81; B 1.55 1.71 0.28; Ti -1.53 -0.86 -1.98; Ti 1.53 -1.26 -1.97; B -0.24 -2.61 -1.11; B 1.96 1.60 -1.32; N 0.35 0.09 -2.95; N -1.43 1.07 2.41; Ti 1.26 0.03 2.88; Ti -2.20 -0.60 2.42; Ti -1.98 -2.68 0.49; B -0.48 2.16 2.57; B 0.92 3.24 0.63; N 3.00 -1.59 -0.63; Ti -1.66 1.73 -2.67"}, "at_the_top": {"neighbours": {"B": {"count": 1, "shortest_Å": 1.83, "mean_Å": 1.83}, "N": {"count": 2, "shortest_Å": 1.44, "mean_Å": 1.44}, "Ti": {"count": 2, "shortest_Å": 2.48, "mean_Å": 2.53}}, "charge_e": 1.87, "volume_Å³": 3.7, "moment_μB": 0.0, "atoms_near": "N -0.81 0.96 -0.70; N -0.34 -1.40 -0.01; B 0.51 0.92 -1.50; N 1.65 0.40 1.39; Ti -1.57 -0.91 -1.69; B 1.76 1.64 0.67; Ti 1.47 -1.32 -1.65; B 1.98 1.51 -0.98; N 0.43 0.02 -2.69; B -0.25 -2.67 -0.80; N -1.33 0.95 2.68; N 2.99 -1.65 -0.34; B 0.96 3.16 0.93; Ti -1.99 -2.76 0.76; Ti -1.84 1.71 -2.43; Ti -2.22 -0.67 2.62; Ti 1.29 -0.01 3.30; B -0.44 2.08 2.85"}, "moving_most_across_the_top": "N, 2.2 Å from the guest", "at_the_end": {"neighbours": {"N": {"count": 3, "shortest_Å": 1.43, "mean_Å": 1.49}}, "charge_e": 2.27, "volume_Å³": 2.1, "moment_μB": 0.0}, "jump_Å": 2.38, "neighbours_left_behind": 4, "other_atoms_that_moved_over_1_Å": ["N 2.0", "B 1.1"], "band": [[0.0, 0.0], [0.3, 0.67], [0.6, 0.33], [0.8, -0.66], [0.6, -1.5], [0.6, -2.38], [0.5, -3.11], [0.6, -2.13], [0.7, -1.4], [1.9, -0.96], [2.4, -2.01]], "band's_warnings": ["neb_end_point"], "other_bands'_tops_eV": ["0.67"], "moved_with_spin": false, "rise_in_the_cell's_pressure_from_start_to_top_GPa": -0.28, "estimated_change_at_a_relaxed_volume_eV": {"barrier": 0.01}}, "notes_on_the_results": {"doubts": ["Between its ends the band dips 1.1 eV below both, so the barrier isn't that of leaving the lowest state on the way.", "At the end, the guest lies over 1 Å from its place in the hop of the host's own atom."]}}, {"hop": 3, "cell": 2, "between_sites_of": "Ti", "left_the_site": "With no vacancy beside it, the guest slid 1.2 Å off the site.", "doubts": ["Some of these results are doubtful; see the notes after them."], "substitution_energy_eV": {"r²SCAN": 2.76, "PBEsol": 2.81, "RPBE": 2.42}, "activation_over_the_host's_own_atom_eV": {"r²SCAN": -0.05, "PBEsol": -0.18, "RPBE": -0.06}, "barrier_of_the_host's_own_atom_eV": {"r²SCAN": 0.56, "PBEsol": 0.5, "RPBE": 0.58}, "vacancy's_formation_energy_with_no_guest_eV": {"r²SCAN": 2.94, "PBEsol": 3.47, "RPBE": 2.65}, "in_r²SCAN": {"with_no_vacancy": {"distance_from_the_site_Å": 1.2, "neighbours": {"B": {"count": 2, "shortest_Å": 1.86, "mean_Å": 1.98}, "N": {"count": 2, "shortest_Å": 1.47, "mean_Å": 1.5}, "Ti": {"count": 3, "shortest_Å": 2.64, "mean_Å": 2.73}}, "charge_e": 1.47, "volume_Å³": 4.5, "moment_μB": 0.0}, "at_the_start": {"neighbours": {"B": {"count": 1, "shortest_Å": 1.89, "mean_Å": 1.89}, "N": {"count": 2, "shortest_Å": 1.46, "mean_Å": 1.46}, "Ti": {"count": 2, "shortest_Å": 2.82, "mean_Å": 2.84}}, "charge_e": 1.61, "volume_Å³": 4.2, "moment_μB": 0.0, "atoms_near": "N 1.28 -0.11 0.69; N -0.96 -1.08 -0.25; B 0.11 1.82 -0.47; B -2.05 -0.38 0.48; N -1.71 0.39 1.67; B 2.49 -0.71 -0.01; N 1.01 1.90 -1.68; Ti 0.05 0.97 2.65; Ti -2.26 1.73 -0.26; N 0.76 2.83 0.52; Ti 2.47 1.67 0.01; Ti -2.42 -0.76 -1.75; N 2.59 -1.51 -1.22; N 0.55 -0.36 -3.21; N -2.13 1.23 -2.18; Ti 2.14 -1.39 2.20; Ti -2.07 -2.63 0.83; Ti 1.39 -1.94 -2.67"}, "at_the_top": {"neighbours": {"N": {"count": 2, "shortest_Å": 1.37, "mean_Å": 1.39}, "Ti": {"count": 1, "shortest_Å": 2.75, "mean_Å": 2.75}}, "charge_e": 2.09, "volume_Å³": 3.3, "moment_μB": 0.0, "cell's_moment_μB": 1.2, "atoms_near": "N -1.27 0.39 0.34; N 0.43 -1.01 -0.90; N 1.11 1.46 1.12; B 1.20 -2.26 -0.55; B -2.07 1.38 0.98; B 2.42 1.07 0.54; Ti 1.65 0.12 -2.20; N 2.70 0.20 -0.59; Ti -2.37 -0.93 1.46; Ti -1.26 -2.42 -1.27; N 1.65 -1.32 2.14; N 0.46 1.49 -2.60; Ti -2.59 1.06 -1.19; B -1.22 -2.72 0.99; B 1.65 -2.47 1.19; N -2.76 -1.00 -1.56; B 0.25 -3.29 0.61; Ti 1.98 0.46 2.75; N -1.83 2.16 2.16"}, "moving_most_across_the_top": "the guest", "at_the_end": {"neighbours": {"N": {"count": 3, "shortest_Å": 1.44, "mean_Å": 1.52}, "Ti": {"count": 2, "shortest_Å": 2.62, "mean_Å": 2.75}}, "charge_e": 2.18, "volume_Å³": 2.2, "moment_μB": 0.0}, "jump_Å": 2.49, "neighbours_left_behind": 4, "other_atoms_that_moved_over_1_Å": [], "band": [[0.0, 0.0], [0.7, 0.36], [1.2, 0.65], [1.8, -0.06], [1.7, 0.15], [1.9, 0.87], [2.4, -0.14], [2.8, -0.62], [2.8, -0.38], [2.5, 0.02], [2.5, -0.02]], "band's_warnings": ["neb_end_point"], "other_bands'_tops_eV": ["1.09"], "moved_with_spin": false, "rise_in_the_cell's_pressure_from_start_to_top_GPa": -0.39, "estimated_change_at_a_relaxed_volume_eV": {"barrier": -0.02}}, "notes_on_the_results": {"doubts": ["Between its ends the band dips 0.6 eV below both, so the barrier isn't that of leaving the lowest state on the way."]}}, {"hop": 4, "cell": 3, "between_sites_of": "Ti", "doubts": ["At the start, the guest lies over 1 Å from its place in the hop of the host's own atom.", "Some of these results are doubtful; see the notes after them."], "substitution_energy_eV": {"r²SCAN": 3.78, "PBEsol": 3.82, "RPBE": 3.36}, "activation_over_the_host's_own_atom_eV": {"r²SCAN": -1.41, "PBEsol": -1.56, "RPBE": -1.39}, "barrier_of_the_host's_own_atom_eV": {"r²SCAN": 1.06, "PBEsol": 1.11, "RPBE": 1.04}, "vacancy's_formation_energy_with_no_guest_eV": {"PBEsol": 3.96, "RPBE": 3.14}, "in_r²SCAN": {"with_no_vacancy": {"distance_from_the_site_Å": 0.8, "neighbours": {"B": {"count": 1, "shortest_Å": 2.07, "mean_Å": 2.07}, "N": {"count": 2, "shortest_Å": 1.46, "mean_Å": 1.46}, "Ti": {"count": 3, "shortest_Å": 2.2, "mean_Å": 2.43}}, "charge_e": 1.22, "volume_Å³": 5.8, "moment_μB": 0.0}, "at_the_start": {"neighbours": {"B": {"count": 1, "shortest_Å": 1.91, "mean_Å": 1.91}, "N": {"count": 2, "shortest_Å": 1.41, "mean_Å": 1.43}, "Ti": {"count": 1, "shortest_Å": 2.27, "mean_Å": 2.27}}, "charge_e": 1.53, "volume_Å³": 4.2, "moment_μB": 0.0, "atoms_near": "N 0.00 -0.54 -1.30; N -0.52 -0.42 1.28; B 1.13 1.54 -0.14; Ti -0.65 1.63 1.44; N 2.49 0.85 0.02; B -0.32 -1.61 2.10; N 1.10 1.99 -1.58; N -2.04 1.83 -0.43; B -0.57 -1.32 -2.40; N 0.96 2.64 1.00; N 2.48 -1.87 0.09; Ti 0.06 0.86 -3.01; Ti 1.88 -1.76 -1.80; Ti -2.65 -0.14 -1.81; N -3.22 -0.65 0.22; Ti -2.51 -0.59 2.21; B -1.94 3.00 0.36"}, "at_the_top": {"neighbours": {"N": {"count": 2, "shortest_Å": 1.37, "mean_Å": 1.38}, "Ti": {"count": 1, "shortest_Å": 2.76, "mean_Å": 2.76}}, "charge_e": 2.1, "volume_Å³": 3.0, "moment_μB": 0.0, "atoms_near": "N 0.24 0.48 -1.26; N -0.14 0.57 1.27; N 0.21 -2.15 0.16; B 0.10 -0.38 2.34; B -0.16 -0.20 -2.48; Ti 1.80 -1.68 1.26; N -2.79 0.50 0.28; Ti -2.18 1.01 -1.74; Ti 2.34 -0.56 -1.78; N 2.94 -0.60 0.10; Ti -0.24 2.72 1.50; B 1.33 -2.74 -0.71; Ti -2.15 0.56 2.31; B -1.53 -1.13 -2.66; N -1.57 2.98 -0.38; Ti -1.03 -2.59 2.05; N 1.38 -2.39 -2.11; B 1.85 2.99 -0.15"}, "moving_most_across_the_top": "N, 2.2 Å from the guest", "at_the_end": {"neighbours": {"N": {"count": 3, "shortest_Å": 1.43, "mean_Å": 1.47}, "Ti": {"count": 1, "shortest_Å": 2.69, "mean_Å": 2.69}}, "charge_e": 2.28, "volume_Å³": 1.9, "moment_μB": 0.0, "cell's_moment_μB": 0.4}, "jump_Å": 1.37, "neighbours_left_behind": 2, "other_atoms_that_moved_over_1_Å": ["N 1.2"], "band": [[0.0, 0.0], [0.2, 0.18], [0.5, 0.48], [0.8, 0.56], [1.0, 0.94], [1.3, 1.23], [1.5, 0.81], [1.5, 0.64], [1.4, 0.56]], "other_bands'_tops_eV": ["1.23"], "moved_with_spin": false, "rise_in_the_cell's_pressure_from_start_to_top_GPa": -0.41, "estimated_change_at_a_relaxed_volume_eV": {"barrier": -0.01}}, "notes_on_the_results": {"doubts": ["At the end, the guest lies over 1 Å from its place in the hop of the host's own atom."]}}], "run_times": ["r²SCAN relaxations and elastic bands in our DFT code, for a hop into a vacancy, 4 runs (119 atoms): 24 to 37 s each on one H200.", "searches for lower electronic states, and single points in r²SCAN, PBEsol and RPBE, in our DFT code, 6 runs (119 to 120 atoms): 26 to 88 s each on one H200.", "a search for paths on the learned potential PET-MAD-S 1.6, 4 runs (119 atoms): 457 to 759 s each on 4 vCPUs (Intel Xeon).", "r²SCAN relaxations and elastic bands in our DFT code, for a hop into a vacancy, 4 runs (119 atoms): 46 to 92 s each on one H100.", "searches for lower electronic states, and single points in r²SCAN, PBEsol and RPBE, in our DFT code, 9 runs (119 to 120 atoms): 27 to 99 s each on one H100.", "r²SCAN relaxations in our DFT code, of a guest on the host's site, 4 runs (120 atoms): 149 to 237 s each on 8 vCPUs (AMD EPYC 9755, Intel Xeon).", "r²SCAN relaxation of an element's crystal in our DFT code, 2 runs (2 to 12 atoms): 8 to 12 s each on 8 vCPUs (AMD EPYC).", "PBEsol relaxation of an element's crystal in our DFT code, 2 runs (2 to 12 atoms): 7 to 8 s each on 8 vCPUs (AMD EPYC).", "RPBE relaxation of an element's crystal in our DFT code, 2 runs (2 to 12 atoms): 7 to 8 s each on 8 vCPUs (AMD EPYC)."]}